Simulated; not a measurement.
{"molecule": "TaOF3", "what": "The cross section and rate for the ionisation of trifluorooxotantalum by electrons, with its polarisability, in the gas", "formula": "F3OTa", "about": "Each species is calculated as one molecule in vacuum, in its lowest form found. Molecules are chosen to fill series, and some have never been made.", "series": ["The ions of MOF3, in the gas", "The ions of TaF3X (X doubly bound), in the gas", "The ions of Ta(O)X3, in the gas", "The ions of TaOFₙ, in the gas"], "method": {"structure": "The lowest form found of the neutral, a singlet, from starts that the learned potential OrbMol-v2 proposed. It was relaxed in ωB97X-D3(BJ), in PySCF.", "cross_section": "The binary-encounter-Bethe (BEB) model of Kim and Rudd (Phys. Rev. A 50, 3954), a formula with no fitted constant, on the binding and kinetic energies of Hartree–Fock orbitals from PySCF 2.15.1. Those are in def2-TZVP. The level with the largest share (100%) of the orbital that ωB97X-D3(BJ)'s ion lacks is moved to ωB97M-V's vertical ionisation energy, as is any that lies above that, and the others keep Hartree–Fock's energies, which are often too deep. The rates depend strongly on those levels, so they're rougher than the peak. It's the total over all the ions that a collision gives, but leaves out excitation followed by autoionisation. Orbitals of like energies are listed together. Atoms beyond Ne have that basis uncontracted, and SBKJC core potentials, after Huo and Kim (Chem. Phys. Lett. 319, 576). Ionisation from those cores is left out.", "on_G₀W₀'s_levels": "The same sum, on ωB97X-D3(BJ)'s orbitals in that basis, with their binding energies from PySCF's G₀W₀ (density-fitted, by analytic continuation), and with no level moved. Each estimates a band of the photoelectron spectrum, without spin–orbit coupling, though beyond about 20 eV a real band often breaks up into satellites. Levels that DFT puts deeper than 40 eV only keep DFT's energies, and are marked so. A level's make-up is Löwdin's, in the free atoms' orbitals.", "dipole_and_polarisability": "ωB97M-V without its VV10 term, in PySCF, with all electrons in x2c-TZVPPall and diffuse functions. The polarisability is the electronic part alone, from the dipole in small static fields."}, "checks_against_measurements": ["On 1 measured peak cross section of a transition metal's compound, BEB on Hartree–Fock's levels is off by 0.30 Å² (2.0%), but that is too few to judge. BEB on G₀W₀'s levels is off by 9.7%.", "The rates, and the cross sections away from the peak, aren't checked.", "On 23 measured first photoelectron bands of transition metals' compounds (mostly closed shells), G₀W₀ is off by a mean of 0.25 eV (2.6%) and at most 0.7 eV, which passes the limit of 5% that was set beforehand. Their deeper levels aren't checked.", "On 16 measured polarisabilities (of hydrides, halides, three metallocenes and OsO4), ωB97M-V is off by a mean of 0.31 Å³ (3.6%), which passes the limit of 6% that was set beforehand, as do its trends. It had no case like this one, so this counts as unchecked."], "vertical_ionisation_energy_eV": {"ωB97M-V": 12.7, "PBE0-D3(BJ)": 12.6, "r²SCAN-D4": 12.48, "B2GP-PLYP-D3(BJ)": 12.99, "CCSD(T)": 12.99}, "Hartree–Fock_orbitals_[binding_eV,kinetic_eV,electrons]": [[14.3, 57.5, 4, "moved to the ionisation energy"], [15.1, 67.1, 2], [18.4, 83.6, 6], [19.2, 77.3, 6], [19.8, 79.7, 6], [33.8, 81.6, 2], [43.1, 105.7, 6], [53.8, 47.4, 6], [92.1, 36.0, 2], [560.1, 794.6, 2], [716.4, 1013.4, 6]], "BEB_cross_section_Å²": {"15 eV": 0.242, "20 eV": 1.02, "30 eV": 3.3, "50 eV": 5.75, "70 eV": 6.86, "100 eV": 7.4, "200 eV": 6.84, "500 eV": 4.54, "1000 eV": 2.9}, "its_peak": {"eV": 114, "Å²": 7.45}, "BEB_rate_coefficient_for_Maxwellian_electrons_m³_per_s": {"kT = 2 eV": {"value": 3.4e-17, "with_the_methods'_highest_and_lowest_ionisation_energies": [2.9e-17, 3.8e-17]}, "kT = 3 eV": {"value": 4.3e-16, "with_the_methods'_highest_and_lowest_ionisation_energies": [3.9e-16, 4.7e-16]}, "kT = 5 eV": {"value": 4.2e-15, "with_the_methods'_highest_and_lowest_ionisation_energies": [4e-15, 4.4e-15]}, "kT = 10 eV": {"value": 3.2e-14, "with_the_methods'_highest_and_lowest_ionisation_energies": [3.1e-14, 3.2e-14]}}, "on_G₀W₀'s_levels": {"G₀W₀_levels_[binding_eV,kinetic_eV,electrons,make-up]": [[13.0, 62.2, 4, "73% O 2p"], [13.3, 69.5, 2, "73% O 2p"], [16.0, 85.1, 6, "99% F 2p"], [16.5, 79.1, 2, "89% F 2p"], [16.9, 73.9, 4, "78% F 2p"], [17.4, 79.6, 6, "83% F 2p"], [27.8, 83.1, 2, "80% O 2s"], [37.3, 107.6, 6, "89% F 2s"], [48.2, 46.5, 6, "94% Ta 5p", "DFT's"], [82.2, 36.4, 2, "98% Ta 5s", "DFT's"], [523.5, 793.9, 2, "100% O 1s", "DFT's"], [674.6, 1012.9, 6, "100% F 1s", "DFT's"]], "BEB_cross_section_Å²": {"15 eV": 0.262, "20 eV": 1.59, "30 eV": 4.24, "50 eV": 7.0, "70 eV": 8.2, "100 eV": 8.73, "200 eV": 7.93, "500 eV": 5.2, "1000 eV": 3.3}, "its_peak": {"eV": 109, "Å²": 8.75}, "BEB_rate_coefficient_for_Maxwellian_electrons_m³_per_s": {"kT = 2 eV": 4.1e-17, "kT = 3 eV": 5.7e-16, "kT = 5 eV": 5.6e-15, "kT = 10 eV": 4e-14}, "agreement": "Its first level, at 12.97 eV, is 2% above ωB97M-V's vertical ionisation energy without its spin–orbit shift. Its peak is 17% above that on Hartree–Fock's levels, and its rate at kT = 3 eV is 31% above theirs."}, "in_ωB97M-V": {"dipole_moment_D": 1.75, "mean_polarisability_Å³": 5.67}, "atoms_in_ωB97X-D3(BJ)_Å": "Ta 0.000 0.000 0.000; O -0.244 -1.201 -1.184; F -1.662 0.752 0.421; F 0.760 -0.809 1.508; F 1.153 1.294 -0.707", "run_times": ["ωB97X-D3(BJ) relaxations of a neutral species, with its vibrations, and its single points in four functionals and with spin–orbit coupling, and its ions at that structure, its Hartree–Fock orbitals and its dipole in small fields, in PySCF (5 atoms): 460 s on 4 vCPUs (Intel Xeon).", "ωB97X-D3(BJ) single points of a neutral and its cation, with the neutral's Hartree–Fock orbitals and G0W0 levels, in PySCF (5 atoms): 33 s on 4 vCPUs (Intel Xeon)."]}